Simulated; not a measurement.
{"formula": "Cr2GeC", "space_group": "R-3m", "property": "relaxed structure and formation energy", "method": {"name": "r²SCAN", "program": "dft", "known_error": "On magnetic metals in our tests, it missed measured formation enthalpies by 0.08 eV per atom and volumes by 2% on average. Its competing phases and elements may have used any of our builds. Put on one zero, their energies agreed within 0.13 meV per atom in nine of ten, but about one magnetic run in fifty ended in another state."}, "notes": ["A learned potential took the relaxation's first steps, and DFT finished it. No distortion of lower symmetry was looked for, except any that an order of spins or orbitals brings, so the crystal may be unstable against one.", "The hull is built from a list of measured and predicted phases of these elements, in the same method. Most of those were relaxed by a learned potential and then loosely by DFT, which in a few left the potential's cell as it was.", "In our tests the cohesive energies of 22 transition metals missed by 0.4 eV per atom on average, and a compound carries its elements' errors in proportion.", "The states at the Fermi level are averaged over about 0.1 eV.", "r²SCAN puts the magnetic metals Cr, Fe and Co too low in energy beside many of their compounds, so one that has been made can seem unstable, most of all where that element is among its competing phases. In our tests, the formation energies of CoSb, Co₂P, Zr₂Co, HfCo₂, FeGe, FeSi and Cr₃Si lay about 0.1 to 0.2 eV per atom above measured ones, but those of Pt's alloys with Cr or Fe (CrPt₃, FePt, FePt₃ and Fe₃Pt) lay about as far below.", "r²SCAN can give a metal moments that are too large, or that the real one lacks, and can choose the wrong order."], "caution": "Some of these results are doubtful; see the notes after them.", "structure": {"cell": {"a": 3.016, "c": 18.379}, "sites": [["Cr", "6c", 0, 0, 0.2227], ["Ge", "3a", 0, 0, 0], ["C", "3b", 0, 0, 0.5]], "relaxed_in": "r²SCAN", "before_relaxation": {"source": "a calculated one from the Alexandria database", "space_group": "C2/m", "cell": {"a": 5.072, "b": 2.889, "c": 6.49, "beta": 107.32}, "sites": [["Cr", "4i", 0.2297, 0, 0.6656], ["Ge", "2a", 0, 0, 0], ["C", "2d", 0, 0.5, 0.5]]}}, "values": {"formation_energy_eV_per_atom": -0.016, "energy_above_hull_meV_per_atom": 27, "cohesive_energy_eV_per_atom": 4.63, "band_gap_eV": 0.0, "states_at_fermi_level_per_eV_per_atom": 0.59, "unenhanced_sommerfeld_coefficient_mJ_per_K2_per_mol_of_atoms": 1.38, "density_g_per_cm3": 6.49, "volume_Å3_per_atom": 12.07, "magnetic_order": "antiferromagnetic", "kind_of_order_is_decided_in_this_method": true, "net_moment_μB_per_formula_unit": 0.0, "dimensions_of_bonding": 3, "is_polar": false, "nearest_neighbours_Å": {"Cr–C": 2.02, "Cr–Ge": 2.68}, "neighbours": {"Cr": "3 C at 2.02 Å, 3 Ge at 2.68 Å and 9 Cr (3 at 2.70 and 6 at 3.02 Å)", "Ge": "6 Cr at 2.68 Å and 6 Ge at 3.02 Å [cuboctahedron]", "C": "6 Cr at 2.02 Å [CCr₆ octahedron, angles 84 to 96°]"}, "lowest_mixture_of_other_formulas": [{"formula": "Cr3GeC", "space_group": "Cmcm", "share_of_atoms": 0.833, "formation_energy_eV_per_atom": -0.04, "structure_is_from": "the Materials Project"}, {"formula": "C", "share_of_atoms": 0.083}, {"formula": "Ge", "share_of_atoms": 0.083}], "energy_above_that_mixture_meV_per_atom": 18}, "measured": ["Measured on Cr2GeC (Cr2AlC type, P63/mmc): Sommerfeld coefficient 6.25 mJ/(K²·mol of atoms) (specific heat).", "Measured on Cr2GeC (Cr2AlC type, P63/mmc): Sommerfeld coefficient 6.53 mJ/(K²·mol of atoms) (specific heat).", "Measured on Cr2GeC (Cr2AlC type, P63/mmc): band gap 0 eV (a metal, no gap).", "Measured on Cr2GeC (211 MAX phase, P63/mmc): density 6.9 g/cm³.", "Measured on Cr2GeC (P63/mmc): density 6.88 g/cm³."], "notes_on_the_results": {"notes": ["The crystal's relaxation began in space group C2/m with 4 atoms in the primitive cell, and ended within 0.03 Å of the higher symmetry of space group R-3m.", "Through its 3 C, Cr shares edges with 3 Cr, and corners with 9 Cr (Cr–C–Cr 96 to 180°). That count leaves out Ge.", "The formation energy is relative to antiferromagnetic bcc Cr, diamond Ge and graphite.", "The crystal lies 27 meV per atom above another structure of this formula, one from the Materials Project in space group P6_3/mmc. That structure has a formation energy of −0.043 eV per atom and 11.8 Å³ per atom, and is listed with 8 atoms in its primitive cell. On its own mesh of k-points, that structure's gap is zero in r²SCAN. The Materials Project or the COD lists a sample in that space group.", "Against the structure on which the magnetic orders were first compared, the lowest one's relaxation strains the crystal by up to 1.2% and shifts atoms by up to 0.05 Å."]}, "run_times": {"relaxation_and_ground_state": ["The learned potential PET-OMat, first guess at the structure, which DFT may not use (4 atoms): 8 s on 4 vCPUs (Intel Xeon).", "r²SCAN single point, 12 runs (4 atoms): from 7 s (864 k-points, light settings) to 33 s (845 k-points, spin-polarised, light settings) on 4 vCPUs, summing to 2.8 min.", "r²SCAN single point, 11 runs (spin-polarised, light settings): from 5 s (8 atoms, 507 k-points) to 26 s (16 atoms, 288 k-points) on 16 vCPUs, summing to 1.8 min.", "r²SCAN relaxation, 9 runs: from 12 s (4 atoms, 845 k-points, 10 steps) to 85 s (4 atoms, 4,356 k-points, spin-polarised, 6 steps) on 16 vCPUs, summing to 4.3 min.", "r²SCAN single point with band energies (8 atoms, 1,024 k-points, bands at 228 k-points, spin-polarised): 11 s on 16 vCPUs (AMD EPYC).", "Together these used 1.9 vCPU-hours."]}}